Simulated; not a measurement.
{"formula": "Sr7CaMnFe7O24", "space_group": "R3m", "property": "magnetic moments under pressure", "method": {"name": "r²SCAN+U (U = 1.7 eV on Mn and 2.5 eV on Fe), from cells of slightly less and more volume with the shape and atoms relaxed, at 0 K", "program": "dft", "known_error": "In our tests of r²SCAN on three strongly magnetic metals, the net moment's fall with pressure was within 12% of the measured one in two of them, but three times too small in YFe₂, and in 29 crystals whose d ln m/d ln V was 1 or more, another meta-GGA found no magnetic order in half, and typically differed by a factor of two in the rest."}, "notes": ["The remaining notes are on the crystal's structure and ground state.", "r²SCAN+U can choose the wrong magnetic order, or give one to a crystal that really has none."], "caution": "The crystal's structure or ground state is in some doubt; see the notes after the results.", "values": {"log_moment_slope_with_log_volume": 0.32, "hydrostatic_bulk_modulus_GPa": 165}, "structure": {"cell": {"a": 10.853, "c": 13.292}, "sites": [["Sr", "3a", 0, 0, 0], ["Sr", "9b", 0.1663, 0.8337, 0.3326], ["Sr", "9b", 0.1671, 0.8329, 0.833], ["Ca", "3a", 0, 0, 0.4971], ["Mn", "3a", 0, 0, 0.2501], ["Fe", "3a", 0, 0, 0.7486], ["Fe", "9b", 0.1661, 0.8339, 0.5826], ["Fe", "9b", 0.1671, 0.8329, 0.083], ["O", "9b", 0.0833, 0.9167, 0.167], ["O", "9b", 0.0827, 0.9173, 0.6645], ["O", "9b", 0.2496, 0.7504, 0.4992], ["O", "9b", 0.2513, 0.7487, 0.0012], ["O", "18c", 0.0015, 0.2483, 0.5003], ["O", "18c", 0.0834, 0.4152, 0.6653]], "relaxed_in": "r²SCAN+U (U = 1.7 eV on Mn and 2.5 eV on Fe)", "starting_structure": "a calculated one from the Materials Project"}, "ground_state": {"method": "r²SCAN+U", "program": "dft", "energy_above_hull_meV_per_atom": 13, "magnetic_order": "ferromagnetic"}, "notes_on_the_results": {"notes": ["With 2% less and more volume (steps of 0.02 in ln V), and the shape and atoms relaxed, in the same magnetic order, the pressure changes by +3.47 and −3.12 GPa, which is a bulk modulus of 165 GPa. Each 1% of volume changes a by 0.33% and c by 0.33%.", "The integral of the spin density's size, which is 0.83 μB per atom, changes by −0.58% when squeezed and by +0.70% when stretched, so d ln m/d ln V is 0.32. The net moment changes by −0.010 and +0.102 μB per formula unit.", "The remaining notes are on the crystal's structure and ground state.", "The Fe ions lie on a symmetry axis and, by a rough count from the net moment, may have their d level partly filled, and no run started from a Jahn–Teller distortion that alternates from ion to ion. So r²SCAN+U could have missed a gap that needs such a distortion, or an order of the orbitals or charges.", "The crystal comes out as a metal with its U, which suits insulators: a U favours moments, and an order of charges or orbitals that would open a gap can be missed."]}, "run_times": {"this_property": ["r²SCAN+U relaxation in a fixed cell, 5 runs (40 atoms, 256 k-points, spin-polarised): from 3.4 min (2 steps) to 5.2 min (4 steps) on 16 vCPUs (Intel Xeon), summing to 21 min."]}}